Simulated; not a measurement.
{"formula": "Ca2PdGe2", "space_group": "C2/m", "property": "optical response and colour of a metal", "method": {"name": "r²SCAN", "program": "dft", "known_error": "In our tests on 21 metals, its reflectance near 633 nm missed the measured one by 4 percentage points in the median, but by 19 to 28 in copper, TiN and AuAl₂, and in an earlier test by 38 in VN."}, "notes": ["The spectrum is that of independent particles, without local fields or spin–orbit coupling. The free electrons' damping isn't calculated, but taken as 0.1 eV. The transitions between bands are smeared by 0.1 eV, and their lifetimes, which would smooth peaks and dips, are left out.", "A reflectance is a flat surface's at normal incidence, and the colour is that of its mirror reflection in daylight. They and ε are means over polarisations. The film is free-standing and has that mean ε, and the sunlight is AM1.5G. The sphere is far smaller than the wavelength, and a value for a range is a mean over photon energy. The dip is the lowest clear local minimum from 390 to 750 nm, and its place is only rough.", "The lowest plasmon is taken as the first energy at which ε₁ rises through zero with an ε₂ under 2, or under 5 if that zero is sharp. The strongest peak of energy loss can lie far higher. Over 8 eV ε₁ often grazes zero, so the plasmon can be many eV wide, and another zero could have counted. Its energy hasn't been tested against measurement."], "values": {"unscreened_plasma_energy_of_free_electrons_eV": 3.36, "least_unscreened_plasma_energy_over_polarisations_eV": 2.08, "polarisation_of_plasmon_and_onset": "in the direction in which the crystal conducts best", "lowest_plasmon_eV": 13.82, "interband_onset_eV": null, "reflectance_percent": {"450 nm": 45, "550 nm": 42, "633 nm": 39, "650 nm": 39}, "permittivity_at_633_nm": {"ε1": 7.1, "ε2": 11}, "dip_in_reflectance": {"wavelength_nm": 680, "reflectance_percent": 38}, "interband_ε2": {"0.5 eV": 34, "0.75 eV": 23, "1 eV": 13, "1.25 eV": 11, "1.5 eV": 11, "2 eV": 12, "3 eV": 11, "5 eV": 6.7}, "colour_CIELAB": {"L*": 70, "a*": -2, "b*": -4, "C*": 4}, "sunlight_absorbed_by_an_opaque_piece_percent": 52, "daylight_through_a_10_nm_film_percent": 31, "width_of_hyperbolic_range_eV": 0.0, "absorption_of_a_small_sphere_in_water_um2_per_um3": {"400 to 700 nm": 16, "700 to 1350 nm": 9.6}, "mean_interband_ε2_from_800_to_2500_nm": 17}, "structure": {"cell": {"a": 10.666, "b": 4.404, "c": 10.535, "beta": 118.25}, "sites": [["Ca", "4i", 0.0084, 0, 0.3267], ["Ca", "4i", 0.1886, 0, 0.1107], ["Pd", "4i", 0.2722, 0, 0.6453], ["Ge", "4i", 0.3604, 0, 0.4427], ["Ge", "4i", 0.4851, 0, 0.113]], "relaxed_in": "r²SCAN", "starting_structure": "a calculated one from the Open Quantum Materials Database"}, "ground_state": {"method": "r²SCAN", "program": "dft", "energy_above_hull_meV_per_atom": 4, "magnetic_order": "none"}, "notes_on_the_results": {"notes": ["The free electrons' plasma energy is 3.36 eV (4.2 along b, 3.4 nearly perpendicular to the bc plane and 2.1 at 3° from c). The plasmon is given for light polarised in the direction in which the crystal conducts best. That polarisation's ε₁ first rises through zero at 1.71 eV, but with an ε₂ of 6.6 that is too damped to count as a plasmon. The lowest zero that is sharp, or has little loss, is the plasmon at 13.82 eV.", "Up to 8 eV, the mean ε₂ of the transitions between bands has a local peak of 15 at 2.3 eV. For light polarised in the direction in which the crystal conducts best, the ε₂ of the transitions between bands is already over 1 at 0.3 eV, the lowest energy that is looked at, so no onset is given. A clear window, in which it stays under 1 just above the plasmon, is looked for only where the plasmon lies under 5 eV.", "At 633 nm, by axis, ε is 2.3 + 7.0i along b, 2.7 + 11i nearly perpendicular to the bc plane and 16 + 16i at 10° from c. Depending on the polarisation, the reflectance runs from 31 to 46%, a contrast of 15 points.", "The absorption of a small sphere of it in water has no strong, clear peak between 0.5 and 5 eV, but rises to 62 μm² per μm³ by 5 eV. The sphere's plasmon needs ε₁ near −3.5 and a small ε₂.", "From 2.38 eV to 4.76 eV, ε₁ is negative for one polarisation and positive for another, and that is the widest of several such stretches. But to count as hyperbolic it has to be larger in size than ε₂ in both, and no such range is 0.05 eV wide. Within that stretch it comes nearest at 2.91 eV, where ε is −4.6 + 13i along c and 3.5 + 9.6i along b."]}, "run_times": {"this_property": ["r²SCAN single point with independent-particle optics (10 atoms, 300 k-points, 92 empty bands, k·p interpolation between the k-points): 12 min on 16 vCPUs (AMD EPYC)."]}}